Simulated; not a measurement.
{"series": "A free film of ZrO2 with faces that come from the fluorite cube's {100}, 8 layers of cations thick, at its crystal's own lattice, with 2 × (O replaced by 2 F) on each face of the cell", "what_changes": "the phase and its face", "about": "These values are gathered from the members' own records, and the series may have further members that aren't given here. A pair of members is compared in the methods that have both. The methods disagree on it if two put it in opposite orders, each by more than any stated margin, and it's otherwise too close to tell if one is within that margin. Signs are counted likewise. A percentage is null where the mean size is within the margin. Agreement between methods doesn't show that they're right.", "quantities": [{"quantity": "the mean surface energy of its two faces, against free HF and H2O at 0 K, in J/m²", "methods_and_checks": ["Single points, in VASP unless another code is named, on r²SCAN+rVV10 structures that the learned potential PET-MAD searched, at 0 K with static nuclei. One-shot HSE06 is HSE06's energy and levels on r²SCAN+rVV10's orbitals, without self-consistency. It hasn't been checked against measurements. A search with twice the effort, from another seed, found a lower form, by over 0.02 J/m², in 3 of 34 films with an ending or moved ions that keep their phase. The largest gain was 0.09 J/m², or 8% of their mean surface energy. The records give the forms so found, but a film with no such start may have missed as much."], "members": [{"member": "monoclinic (P2₁/c), (001)", "r²SCAN+rVV10": -0.971, "r²SCAN": -1.098, "PBEsol": -0.914, "LDA": -1.041, "one-shot HSE06": -0.97, "HSE06": -0.975}, {"member": "polar orthorhombic (Pca2₁), (001)", "note": "It has left its phase, as it was cut."}, {"member": "polar orthorhombic (Pca2₁), (010)", "note": "It lies on another cut of the crystal than the one that breaks the fewest bonds, on which it ended higher or left its phase. Like films may lie on either cut, and a difference between them can be mainly due to that. The bare film that its change counts from lies on another cut of the crystal, so that change includes rearranging the film from one cut to the other. The bare film that its change counts from is only metastable, 0.12 J/m² over one that has left the phase, in r²SCAN+rVV10.", "r²SCAN+rVV10": -1.31, "r²SCAN": -1.45, "PBEsol": -1.202, "LDA": -1.357, "one-shot HSE06": -1.308, "HSE06": -1.313}, {"member": "polar orthorhombic (Pca2₁), (100)", "r²SCAN+rVV10": -1.099, "r²SCAN": -1.24, "PBEsol": -1.037, "LDA": -1.163, "one-shot HSE06": -1.101, "HSE06": -1.108}, {"member": "tetragonal (P4₂/nmc), (001)", "note": "A film that we count as having left this phase is 0.39 J/m² lower in r²SCAN+rVV10. Any faces with which it leaves its phase are passed over, so its faces needn't be those that it has at other thicknesses.", "r²SCAN+rVV10": -0.866, "r²SCAN": -1.002, "PBEsol": -0.776, "LDA": -0.975, "one-shot HSE06": -0.825, "HSE06": -0.832}, {"member": "tetragonal (P4₂/nmc), (110)", "note": "A film that we count as having left this phase is 0.16 J/m² lower in r²SCAN+rVV10. Any faces with which it leaves its phase are passed over, so its faces needn't be those that it has at other thicknesses. The bare film that its change counts from is only metastable, 0.48 J/m² over one that has left the phase, in r²SCAN+rVV10.", "r²SCAN+rVV10": -1.323, "r²SCAN": -1.478, "PBEsol": -1.246, "LDA": -1.394, "one-shot HSE06": -1.374, "HSE06": -1.378}], "agreement": {"margin": 0.02, "all methods": {"on_each_member's_sign": {"agree": 5, "disagree": 0}, "on_each_pair's_order": {"agree": 9, "disagree": 0, "too_close_to_tell": 1}}, "r²SCAN against r²SCAN+rVV10": {"on_each_member's_sign": {"agree": 5, "disagree": 0}, "on_each_pair's_order": {"agree": 9, "disagree": 0, "too_close_to_tell": 1}, "mean_difference": -0.14, "mean_absolute_difference_as_percent_of_the_mean_size": 12.6, "mean_absolute_difference_in_changes_between_members_as_percent_of_their_mean_size": 4.9}, "PBEsol against r²SCAN+rVV10": {"on_each_member's_sign": {"agree": 5, "disagree": 0}, "on_each_pair's_order": {"agree": 9, "disagree": 0, "too_close_to_tell": 1}, "mean_difference": 0.0788, "mean_absolute_difference_as_percent_of_the_mean_size": 7.1, "mean_absolute_difference_in_changes_between_members_as_percent_of_their_mean_size": 10.4}, "LDA against r²SCAN+rVV10": {"on_each_member's_sign": {"agree": 5, "disagree": 0}, "on_each_pair's_order": {"agree": 9, "disagree": 0, "too_close_to_tell": 1}, "mean_difference": -0.0722, "mean_absolute_difference_as_percent_of_the_mean_size": 6.5, "mean_absolute_difference_in_changes_between_members_as_percent_of_their_mean_size": 10.5}, "one-shot HSE06 against r²SCAN+rVV10": {"on_each_member's_sign": {"agree": 5, "disagree": 0}, "on_each_pair's_order": {"agree": 9, "disagree": 0, "too_close_to_tell": 1}, "mean_difference": -0.0018, "mean_absolute_difference_as_percent_of_the_mean_size": 1.7, "mean_absolute_difference_in_changes_between_members_as_percent_of_their_mean_size": 15.0}, "HSE06 against r²SCAN+rVV10": {"on_each_member's_sign": {"agree": 5, "disagree": 0}, "on_each_pair's_order": {"agree": 9, "disagree": 0, "too_close_to_tell": 1}, "mean_difference": -0.0074, "mean_absolute_difference_as_percent_of_the_mean_size": 1.9, "mean_absolute_difference_in_changes_between_members_as_percent_of_their_mean_size": 14.7}}}, {"quantity": "the film's energy over the compound's usual crystal, against free HF and H2O at 0 K, in meV per cation", "methods_and_checks": ["Single points, in VASP unless another code is named, on r²SCAN+rVV10 structures that the learned potential PET-MAD searched, at 0 K with static nuclei. One-shot HSE06 is HSE06's energy and levels on r²SCAN+rVV10's orbitals, without self-consistency. It hasn't been checked against measurements. A search with twice the effort, from another seed, found a lower form, by over 0.02 J/m², in 3 of 34 films with an ending or moved ions that keep their phase. The largest gain was 0.09 J/m², or 8% of their mean surface energy. The records give the forms so found, but a film with no such start may have missed as much."], "members": [{"member": "monoclinic (P2₁/c), (001)", "r²SCAN+rVV10": -203.4, "r²SCAN": -229.9, "PBEsol": -191.4, "LDA": -218.0, "one-shot HSE06": -203.2, "HSE06": -204.3}, {"member": "polar orthorhombic (Pca2₁), (001)", "note": "It has left its phase, as it was cut.", "r²SCAN+rVV10": -258.9, "r²SCAN": -282.3, "PBEsol": -243.3, "LDA": -296.8, "one-shot HSE06": -266.8, "HSE06": -267.9}, {"member": "polar orthorhombic (Pca2₁), (010)", "note": "It lies on another cut of the crystal than the one that breaks the fewest bonds, on which it ended higher or left its phase. Like films may lie on either cut, and a difference between them can be mainly due to that. The bare film that its change counts from lies on another cut of the crystal, so that change includes rearranging the film from one cut to the other. The bare film that its change counts from is only metastable, 0.12 J/m² over one that has left the phase, in r²SCAN+rVV10.", "r²SCAN+rVV10": -239.3, "r²SCAN": -253.5, "PBEsol": -199.2, "LDA": -243.7, "one-shot HSE06": -211.2, "HSE06": -212.0}, {"member": "polar orthorhombic (Pca2₁), (100)", "r²SCAN+rVV10": -185.9, "r²SCAN": -199.0, "PBEsol": -156.0, "LDA": -193.5, "one-shot HSE06": -158.8, "HSE06": -159.8}, {"member": "tetragonal (P4₂/nmc), (001)", "note": "A film that we count as having left this phase is 0.39 J/m² lower in r²SCAN+rVV10. Any faces with which it leaves its phase are passed over, so its faces needn't be those that it has at other thicknesses.", "r²SCAN+rVV10": -113.8, "r²SCAN": -122.3, "PBEsol": -77.9, "LDA": -141.9, "one-shot HSE06": -69.8, "HSE06": -72.5}, {"member": "tetragonal (P4₂/nmc), (110)", "note": "A film that we count as having left this phase is 0.16 J/m² lower in r²SCAN+rVV10. Any faces with which it leaves its phase are passed over, so its faces needn't be those that it has at other thicknesses. The bare film that its change counts from is only metastable, 0.48 J/m² over one that has left the phase, in r²SCAN+rVV10.", "r²SCAN+rVV10": -212.1, "r²SCAN": -225.3, "PBEsol": -178.5, "LDA": -232.9, "one-shot HSE06": -187.1, "HSE06": -189.0}], "agreement": {"margin": 3.0, "all methods": {"on_each_member's_sign": {"agree": 6, "disagree": 0}, "on_each_pair's_order": {"agree": 14, "disagree": 1}}, "r²SCAN against r²SCAN+rVV10": {"on_each_member's_sign": {"agree": 6, "disagree": 0}, "on_each_pair's_order": {"agree": 14, "disagree": 1}, "mean_difference": -16.5, "mean_absolute_difference_as_percent_of_the_mean_size": 8.2, "mean_absolute_difference_in_changes_between_members_as_percent_of_their_mean_size": 13.6}, "PBEsol against r²SCAN+rVV10": {"on_each_member's_sign": {"agree": 6, "disagree": 0}, "on_each_pair's_order": {"agree": 14, "disagree": 1}, "mean_difference": 27.8, "mean_absolute_difference_as_percent_of_the_mean_size": 13.8, "mean_absolute_difference_in_changes_between_members_as_percent_of_their_mean_size": 22.9}, "LDA against r²SCAN+rVV10": {"on_each_member's_sign": {"agree": 6, "disagree": 0}, "on_each_pair's_order": {"agree": 15, "disagree": 0}, "mean_difference": -18.9, "mean_absolute_difference_as_percent_of_the_mean_size": 9.3, "mean_absolute_difference_in_changes_between_members_as_percent_of_their_mean_size": 26.3}, "one-shot HSE06 against r²SCAN+rVV10": {"on_each_member's_sign": {"agree": 6, "disagree": 0}, "on_each_pair's_order": {"agree": 14, "disagree": 1}, "mean_difference": 19.4, "mean_absolute_difference_as_percent_of_the_mean_size": 10.9, "mean_absolute_difference_in_changes_between_members_as_percent_of_their_mean_size": 38.6}, "HSE06 against r²SCAN+rVV10": {"on_each_member's_sign": {"agree": 6, "disagree": 0}, "on_each_pair's_order": {"agree": 14, "disagree": 1}, "mean_difference": 18.0, "mean_absolute_difference_as_percent_of_the_mean_size": 10.5, "mean_absolute_difference_in_changes_between_members_as_percent_of_their_mean_size": 37.9}}}, {"quantity": "the film's gap, in eV", "methods_and_checks": ["Single points, in VASP unless another code is named, on r²SCAN+rVV10 structures that the learned potential PET-MAD searched, at 0 K with static nuclei. One-shot HSE06 is HSE06's energy and levels on r²SCAN+rVV10's orbitals, without self-consistency. The crystals' ionisation energies in HSE06, one-shot or self-consistent, against 9 from photoemission on oxides and GaN: 7% off on average (our mark is 10%), and 3 are too large in size; the changes between them are 71% off (mark 50%), and 24 of 27 go the right way. This missed our marks. A search with twice the effort, from another seed, found a lower form, by over 0.02 J/m², in 3 of 34 films with an ending or moved ions that keep their phase. The largest gain was 0.09 J/m², or 8% of their mean surface energy. The records give the forms so found, but a film with no such start may have missed as much. One-shot gaps are wider than self-consistent ones by 10% in TiO2, 32% in CeO2, and within 5% of them in our other compounds that had both."], "members": [{"member": "monoclinic (P2₁/c), (001)", "r²SCAN+rVV10": 4.24, "one-shot HSE06": 5.42, "HSE06": 5.33}, {"member": "polar orthorhombic (Pca2₁), (001)", "note": "It has left its phase, as it was cut.", "r²SCAN+rVV10": 4.42, "one-shot HSE06": 5.63, "HSE06": 5.54}, {"member": "polar orthorhombic (Pca2₁), (010)", "note": "It lies on another cut of the crystal than the one that breaks the fewest bonds, on which it ended higher or left its phase. Like films may lie on either cut, and a difference between them can be mainly due to that. The bare film that its change counts from lies on another cut of the crystal, so that change includes rearranging the film from one cut to the other. The bare film that its change counts from is only metastable, 0.12 J/m² over one that has left the phase, in r²SCAN+rVV10.", "r²SCAN+rVV10": 4.43, "one-shot HSE06": 5.68, "HSE06": 5.57}, {"member": "polar orthorhombic (Pca2₁), (100)", "r²SCAN+rVV10": 4.48, "one-shot HSE06": 5.71, "HSE06": 5.61}, {"member": "tetragonal (P4₂/nmc), (001)", "note": "A film that we count as having left this phase is 0.39 J/m² lower in r²SCAN+rVV10. Any faces with which it leaves its phase are passed over, so its faces needn't be those that it has at other thicknesses.", "r²SCAN+rVV10": 4.37, "one-shot HSE06": 5.68, "HSE06": 5.52}, {"member": "tetragonal (P4₂/nmc), (110)", "note": "A film that we count as having left this phase is 0.16 J/m² lower in r²SCAN+rVV10. Any faces with which it leaves its phase are passed over, so its faces needn't be those that it has at other thicknesses. The bare film that its change counts from is only metastable, 0.48 J/m² over one that has left the phase, in r²SCAN+rVV10.", "r²SCAN+rVV10": 4.46, "one-shot HSE06": 5.71, "HSE06": 5.6}], "agreement": {"margin": 0.05, "all methods": {"on_each_member's_sign": {"agree": 6, "disagree": 0}, "on_each_pair's_order": {"agree": 6, "disagree": 0, "too_close_to_tell": 9}}, "one-shot HSE06 against r²SCAN+rVV10": {"on_each_member's_sign": {"agree": 6, "disagree": 0}, "on_each_pair's_order": {"agree": 6, "disagree": 0, "too_close_to_tell": 9}, "mean_difference": 1.24, "mean_absolute_difference_as_percent_of_the_mean_size": 28.1, "mean_absolute_difference_in_changes_between_members_as_percent_of_their_mean_size": 53.4}, "HSE06 against r²SCAN+rVV10": {"on_each_member's_sign": {"agree": 6, "disagree": 0}, "on_each_pair's_order": {"agree": 8, "disagree": 0, "too_close_to_tell": 7}, "mean_difference": 1.13, "mean_absolute_difference_as_percent_of_the_mean_size": 25.6, "mean_absolute_difference_in_changes_between_members_as_percent_of_their_mean_size": 25.0}}}, {"quantity": "the crystal's ionisation energy through the film's faces, as their mean, in eV", "methods_and_checks": ["Single points, in VASP unless another code is named, on r²SCAN+rVV10 structures that the learned potential PET-MAD searched, at 0 K with static nuclei. One-shot HSE06 is HSE06's energy and levels on r²SCAN+rVV10's orbitals, without self-consistency. The crystals' ionisation energies in HSE06, one-shot or self-consistent, against 9 from photoemission on oxides and GaN: 7% off on average (our mark is 10%), and 3 are too large in size; the changes between them are 71% off (mark 50%), and 24 of 27 go the right way. This missed our marks. A search with twice the effort, from another seed, found a lower form, by over 0.02 J/m², in 3 of 34 films with an ending or moved ions that keep their phase. The largest gain was 0.09 J/m², or 8% of their mean surface energy. The records give the forms so found, but a film with no such start may have missed as much. One-shot gaps are wider than self-consistent ones by 10% in TiO2, 32% in CeO2, and within 5% of them in our other compounds that had both."], "members": [{"member": "monoclinic (P2₁/c), (001)", "r²SCAN+rVV10": 9.34, "one-shot HSE06": 10.07, "HSE06": 10.18}, {"member": "polar orthorhombic (Pca2₁), (001)", "note": "It has left its phase, as it was cut."}, {"member": "polar orthorhombic (Pca2₁), (010)", "note": "It lies on another cut of the crystal than the one that breaks the fewest bonds, on which it ended higher or left its phase. Like films may lie on either cut, and a difference between them can be mainly due to that. The bare film that its change counts from lies on another cut of the crystal, so that change includes rearranging the film from one cut to the other. The bare film that its change counts from is only metastable, 0.12 J/m² over one that has left the phase, in r²SCAN+rVV10.", "r²SCAN+rVV10": 8.09, "one-shot HSE06": 8.84, "HSE06": 8.88}, {"member": "polar orthorhombic (Pca2₁), (100)", "r²SCAN+rVV10": 9.38, "one-shot HSE06": 10.13, "HSE06": 10.26}, {"member": "tetragonal (P4₂/nmc), (001)", "note": "A film that we count as having left this phase is 0.39 J/m² lower in r²SCAN+rVV10. Any faces with which it leaves its phase are passed over, so its faces needn't be those that it has at other thicknesses.", "r²SCAN+rVV10": 8.75, "one-shot HSE06": 9.48, "HSE06": 9.56}, {"member": "tetragonal (P4₂/nmc), (110)", "note": "A film that we count as having left this phase is 0.16 J/m² lower in r²SCAN+rVV10. Any faces with which it leaves its phase are passed over, so its faces needn't be those that it has at other thicknesses. The bare film that its change counts from is only metastable, 0.48 J/m² over one that has left the phase, in r²SCAN+rVV10.", "r²SCAN+rVV10": 8.21, "one-shot HSE06": 8.93, "HSE06": 8.97}], "agreement": {"margin": 0.05, "all methods": {"on_each_member's_sign": {"agree": 5, "disagree": 0}, "on_each_pair's_order": {"agree": 9, "disagree": 0, "too_close_to_tell": 1}}, "one-shot HSE06 against r²SCAN+rVV10": {"on_each_member's_sign": {"agree": 5, "disagree": 0}, "on_each_pair's_order": {"agree": 9, "disagree": 0, "too_close_to_tell": 1}, "mean_difference": 0.736, "mean_absolute_difference_as_percent_of_the_mean_size": 8.4, "mean_absolute_difference_in_changes_between_members_as_percent_of_their_mean_size": 2.2}, "HSE06 against r²SCAN+rVV10": {"on_each_member's_sign": {"agree": 5, "disagree": 0}, "on_each_pair's_order": {"agree": 9, "disagree": 0, "too_close_to_tell": 1}, "mean_difference": 0.816, "mean_absolute_difference_as_percent_of_the_mean_size": 9.3, "mean_absolute_difference_in_changes_between_members_as_percent_of_their_mean_size": 7.8}}}, {"quantity": "the energy of the change from the bare film, against free HF and H2O at 0 K, in eV for each (O replaced by 2 F)", "methods_and_checks": ["Single points, in VASP unless another code is named, on r²SCAN+rVV10 structures that the learned potential PET-MAD searched, at 0 K with static nuclei. One-shot HSE06 is HSE06's energy and levels on r²SCAN+rVV10's orbitals, without self-consistency. It hasn't been checked against measurements. A search with twice the effort, from another seed, found a lower form, by over 0.02 J/m², in 3 of 34 films with an ending or moved ions that keep their phase. The largest gain was 0.09 J/m², or 8% of their mean surface energy. The records give the forms so found, but a film with no such start may have missed as much."], "members": [{"member": "monoclinic (P2₁/c), (001)", "r²SCAN+rVV10": -2.349, "r²SCAN": -2.246, "PBEsol": -2.065, "LDA": -2.419, "one-shot HSE06": -2.052, "HSE06": -2.057}, {"member": "polar orthorhombic (Pca2₁), (010)", "note": "It lies on another cut of the crystal than the one that breaks the fewest bonds, on which it ended higher or left its phase. Like films may lie on either cut, and a difference between them can be mainly due to that. The bare film that its change counts from lies on another cut of the crystal, so that change includes rearranging the film from one cut to the other. The bare film that its change counts from is only metastable, 0.12 J/m² over one that has left the phase, in r²SCAN+rVV10.", "r²SCAN+rVV10": -2.848, "r²SCAN": -2.772, "PBEsol": -2.436, "LDA": -2.749, "one-shot HSE06": -2.558, "HSE06": -2.56}, {"member": "polar orthorhombic (Pca2₁), (100)", "r²SCAN+rVV10": -2.308, "r²SCAN": -2.21, "PBEsol": -2.008, "LDA": -2.336, "one-shot HSE06": -1.992, "HSE06": -1.998}, {"member": "tetragonal (P4₂/nmc), (001)", "note": "A film that we count as having left this phase is 0.39 J/m² lower in r²SCAN+rVV10. Any faces with which it leaves its phase are passed over, so its faces needn't be those that it has at other thicknesses.", "r²SCAN+rVV10": -2.03, "r²SCAN": -1.926, "PBEsol": -1.719, "LDA": -2.129, "one-shot HSE06": -1.69, "HSE06": -1.699}, {"member": "tetragonal (P4₂/nmc), (110)", "note": "A film that we count as having left this phase is 0.16 J/m² lower in r²SCAN+rVV10. Any faces with which it leaves its phase are passed over, so its faces needn't be those that it has at other thicknesses. The bare film that its change counts from is only metastable, 0.48 J/m² over one that has left the phase, in r²SCAN+rVV10.", "r²SCAN+rVV10": -2.776, "r²SCAN": -2.684, "PBEsol": -2.465, "LDA": -2.869, "one-shot HSE06": -2.531, "HSE06": -2.534}], "agreement": {"margin": 0.03, "all methods": {"on_each_member's_sign": {"agree": 5, "disagree": 0}, "on_each_pair's_order": {"agree": 9, "disagree": 1}}, "r²SCAN against r²SCAN+rVV10": {"on_each_member's_sign": {"agree": 5, "disagree": 0}, "on_each_pair's_order": {"agree": 10, "disagree": 0}, "mean_difference": 0.0946, "mean_absolute_difference_as_percent_of_the_mean_size": 3.8, "mean_absolute_difference_in_changes_between_members_as_percent_of_their_mean_size": 3.2}, "PBEsol against r²SCAN+rVV10": {"on_each_member's_sign": {"agree": 5, "disagree": 0}, "on_each_pair's_order": {"agree": 9, "disagree": 0, "too_close_to_tell": 1}, "mean_difference": 0.324, "mean_absolute_difference_as_percent_of_the_mean_size": 13.1, "mean_absolute_difference_in_changes_between_members_as_percent_of_their_mean_size": 12.7}, "LDA against r²SCAN+rVV10": {"on_each_member's_sign": {"agree": 5, "disagree": 0}, "on_each_pair's_order": {"agree": 9, "disagree": 1}, "mean_difference": -0.0382, "mean_absolute_difference_as_percent_of_the_mean_size": 3.2, "mean_absolute_difference_in_changes_between_members_as_percent_of_their_mean_size": 21.9}, "one-shot HSE06 against r²SCAN+rVV10": {"on_each_member's_sign": {"agree": 5, "disagree": 0}, "on_each_pair's_order": {"agree": 9, "disagree": 0, "too_close_to_tell": 1}, "mean_difference": 0.298, "mean_absolute_difference_as_percent_of_the_mean_size": 12.1, "mean_absolute_difference_in_changes_between_members_as_percent_of_their_mean_size": 10.3}, "HSE06 against r²SCAN+rVV10": {"on_each_member's_sign": {"agree": 5, "disagree": 0}, "on_each_pair's_order": {"agree": 9, "disagree": 0, "too_close_to_tell": 1}, "mean_difference": 0.293, "mean_absolute_difference_as_percent_of_the_mean_size": 11.9, "mean_absolute_difference_in_changes_between_members_as_percent_of_their_mean_size": 9.5}}}, {"quantity": "the mean surface stress, in N/m", "methods_and_checks": ["Single points, in VASP unless another code is named, on r²SCAN+rVV10 structures that the learned potential PET-MAD searched, at 0 K with static nuclei. One-shot HSE06 is HSE06's energy and levels on r²SCAN+rVV10's orbitals, without self-consistency. It hasn't been checked against measurements. A search with twice the effort, from another seed, found a lower form, by over 0.02 J/m², in 3 of 34 films with an ending or moved ions that keep their phase. The largest gain was 0.09 J/m², or 8% of their mean surface energy. The records give the forms so found, but a film with no such start may have missed as much."], "members": [{"member": "monoclinic (P2₁/c), (001)", "r²SCAN+rVV10": -0.45}, {"member": "polar orthorhombic (Pca2₁), (001)", "note": "It has left its phase, as it was cut."}, {"member": "polar orthorhombic (Pca2₁), (010)", "note": "It lies on another cut of the crystal than the one that breaks the fewest bonds, on which it ended higher or left its phase. Like films may lie on either cut, and a difference between them can be mainly due to that. The bare film that its change counts from lies on another cut of the crystal, so that change includes rearranging the film from one cut to the other. The bare film that its change counts from is only metastable, 0.12 J/m² over one that has left the phase, in r²SCAN+rVV10.", "r²SCAN+rVV10": 0.63}, {"member": "polar orthorhombic (Pca2₁), (100)", "r²SCAN+rVV10": -0.09}, {"member": "tetragonal (P4₂/nmc), (001)", "note": "A film that we count as having left this phase is 0.39 J/m² lower in r²SCAN+rVV10. Any faces with which it leaves its phase are passed over, so its faces needn't be those that it has at other thicknesses.", "r²SCAN+rVV10": -1.65}, {"member": "tetragonal (P4₂/nmc), (110)", "note": "A film that we count as having left this phase is 0.16 J/m² lower in r²SCAN+rVV10. Any faces with which it leaves its phase are passed over, so its faces needn't be those that it has at other thicknesses. The bare film that its change counts from is only metastable, 0.48 J/m² over one that has left the phase, in r²SCAN+rVV10.", "r²SCAN+rVV10": -2.14}]}, {"quantity": "the polar shift in the film's middle, as a percentage of the crystal's", "methods_and_checks": ["Single points, in VASP unless another code is named, on r²SCAN+rVV10 structures that the learned potential PET-MAD searched, at 0 K with static nuclei. One-shot HSE06 is HSE06's energy and levels on r²SCAN+rVV10's orbitals, without self-consistency. It hasn't been checked against measurements. A search with twice the effort, from another seed, found a lower form, by over 0.02 J/m², in 3 of 34 films with an ending or moved ions that keep their phase. The largest gain was 0.09 J/m², or 8% of their mean surface energy. The records give the forms so found, but a film with no such start may have missed as much."], "members": [{"member": "polar orthorhombic (Pca2₁), (001)", "note": "It has left its phase, as it was cut."}, {"member": "polar orthorhombic (Pca2₁), (010)", "note": "It lies on another cut of the crystal than the one that breaks the fewest bonds, on which it ended higher or left its phase. Like films may lie on either cut, and a difference between them can be mainly due to that. The bare film that its change counts from lies on another cut of the crystal, so that change includes rearranging the film from one cut to the other. The bare film that its change counts from is only metastable, 0.12 J/m² over one that has left the phase, in r²SCAN+rVV10.", "r²SCAN+rVV10": 98.0}, {"member": "polar orthorhombic (Pca2₁), (100)", "r²SCAN+rVV10": 101.0}]}]}